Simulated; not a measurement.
{"formula": "CeU2O6", "space_group": "Immm", "property": "relaxed structure and formation energy", "method": {"name": "r²SCAN+U (U = 1 eV on Ce and 1 eV on uranium)", "program": "dft", "known_error": "On oxides and halides of Ce and uranium in our tests, it missed measured formation enthalpies by 0.04 eV per atom on average."}, "notes": ["A learned potential took the relaxation's first steps, and DFT finished it. No distortion of lower symmetry was looked for, except any that an order of spins or orbitals brings, so the crystal may be unstable against one.", "The values with spin–orbit coupling rest on a further run, with no atom moved and the spins started along c. All the others leave it out.", "The hull is built from a list of measured and predicted phases of these elements, in the same method. Most of those were relaxed by a learned potential and then loosely by DFT, which in a few left the potential's cell as it was.", "The energies of the metals with a U, and of O₂, F₂ and Cl₂, each have a shift that is fitted to measured formation enthalpies.", "A label such as O1 counts that element's sites, in the structure's order.", "The formation energy is relative to Ce's fitted energy, uranium's fitted energy and O₂'s fitted energy.", "The moments on uranium are the spins alone, without the orbital moment, which opposes the spin and is usually as large or larger. The real moments on uranium, and their order, may be quite different, or they may vanish.", "Uranium has no stable isotope, so this crystal is radioactive.", "The formation energy isn't corrected for spin–orbit coupling.", "r²SCAN+U can choose the wrong magnetic order, or give one to a crystal that really has none.", "The moment on Ce is the spin alone, without the orbital moment, which opposes the spin and is usually larger."], "caution": "Some of these results are doubtful; see the notes after them.", "values": {"formation_energy_eV_per_atom": -3.728, "energy_above_hull_meV_per_atom": 13, "band_gap_eV": 0.0, "states_at_fermi_level_per_eV_per_atom": 0.24, "unenhanced_sommerfeld_coefficient_mJ_per_K2_per_mol_of_atoms": 0.58, "density_g_per_cm3": 9.66, "volume_Å3_per_atom": 13.6, "magnetic_order": "ferromagnetic", "kind_of_order_is_decided_in_this_method": true, "net_moment_μB_per_formula_unit": 4.0, "band_gap_with_spin_orbit_eV": 0.0, "states_at_fermi_level_with_spin_orbit_per_eV_per_atom": 0.34, "dimensions_of_bonding": 3, "is_polar": false, "nearest_neighbours_Å": {"U–O": 2.34, "Ce–O": 2.39}, "neighbours": {"Ce": "8 O (4 at 2.39 and 4 at 2.40 Å) [CeO₈ cube]", "U": "8 O (2 at 2.34 and 6 at 2.36 Å) [UO₈ cube]", "O1": "2 U at 2.34 Å and 2 Ce at 2.39 Å", "O2": "3 U at 2.36 Å and 1 Ce at 2.40 Å"}, "shortest_distances_of_other_pairs_Å": {"U–U": 3.84, "Ce–U": 3.86, "Ce–Ce": 3.88}, "lowest_mixture_of_other_formulas": [{"formula": "CeUO4", "space_group": "R-3m", "share_of_atoms": 0.667, "formation_energy_eV_per_atom": -3.764, "structure_is_from": "the Materials Project"}, {"formula": "UO2", "space_group": "Cmce", "share_of_atoms": 0.333, "formation_energy_eV_per_atom": -3.696, "structure_is_from": "our own calculations"}], "energy_above_that_mixture_meV_per_atom": 13}, "structure": {"cell": {"a": 3.875, "b": 5.459, "c": 11.572}, "sites": [["Ce", "2a", 0, 0, 0], ["U", "4i", 0, 0, 0.3339], ["O", "4h", 0, 0.2441, 0.5], ["O", "8l", 0, 0.2534, 0.1691]], "relaxed_in": "r²SCAN+U (U = 1 eV on Ce and 1 eV on uranium)", "before_relaxation": {"source": "a calculated one from the Alexandria database", "space_group": "Immm", "cell": {"a": 3.85, "b": 5.448, "c": 11.493}, "sites": [["Ce", "2a", 0, 0, 0], ["U", "4i", 0, 0, 0.3336], ["O", "4h", 0, 0.2393, 0.5], ["O", "8l", 0, 0.2555, 0.1711]]}}, "notes_on_the_results": {"notes": ["The states at the Fermi level are averaged over about 0.1 eV. Its bands overlap so little that this average may be what gives it most of them, so they and the Sommerfeld coefficient are only rough.", "Through its 8 O, Ce shares edges with 2 Ce and 10 U. Through its 8 O, U shares edges with 5 Ce and 7 U.", "Another structure of this formula, one built by analogy with a form of CeTh₂O₆, in space group P-3m1, lies 2 meV per atom below the crystal, which counts as a tie, and has nearly the same volume.", "The relaxed crystal is itself among the listed phases, one built by analogy with a form of YU₂O₆.", "An order of the f orbitals strains the crystal by up to 1.5% and shifts atoms by up to 0.04 Å, which is averaged out in the structure that is given. Before that averaging, U has 8 O at 2.30 to 2.42 Å.", "Occupations of the f shells' natural orbitals, out of 1 for each spin, with U = 1 eV on Ce and 1 eV on uranium: Ce, majority 0.44, 0.10, 0.05, 0.04, 0.03 × 2, 0.02 and minority 0.09, 0.03 × 3, 0.02 × 3; U, majority 0.96, 0.86, 0.17, 0.09, 0.07, 0.06 × 2 and minority 0.14, 0.06 × 3, 0.05, 0.04, 0.03. These 5f orbitals are found without spin–orbit coupling, which would mix them, so the real states are combinations of them.", "The electrons with a U may settle in several states, and this is the lowest that a search found in this cell. The orbitals with a U have less symmetry than the starting structure, and the atoms were free to follow. An order of f orbitals can distort a crystal far more here than it really does.", "It has no gap, as the valence and conduction bands overlap, by at least 0.08 eV.", "With spin–orbit coupling it has no gap, as the valence and conduction bands, of both spins together, overlap by at least 0.09 eV. Without it there is none, as they overlap by at least 0.08 eV. The two overlaps come from different k-points, so a change in them needn't all be the coupling's.", "The crystal comes out as a metal with its U, which suits insulators: a U favours moments, and an order of charges or orbitals that would open a gap can be missed."]}, "run_times": {"relaxation_and_ground_state": ["The learned potential PET-OMat, first guess at the structure, which DFT may not use (9 atoms): 11 s on 4 vCPUs (AMD EPYC).", "r²SCAN+U single point, 7 runs (9 atoms): from 41 s (45 k-points, spin-polarised, light settings) to 7.8 min (84 k-points, spin-polarised) on 4 vCPUs (Intel Xeon), summing to 18 min.", "r²SCAN+U single point, 29 runs (spin-polarised, light settings): from 22 s (9 atoms, 180 k-points) to 11 min (36 atoms, 45 k-points) on 16 vCPUs, summing to 1.8 h.", "r²SCAN+U search for the lowest filling of the orbitals, 3 runs (9 atoms, spin-polarised, light settings): from 2.3 min (36 k-points) to 6.2 min (32 k-points) on 4 vCPUs (Intel Xeon), summing to 14 min.", "r²SCAN+U relaxation, 6 runs (9 atoms, spin-polarised): from 8.5 min (896 k-points, 2 steps) to 28 min (330 k-points, 19 steps) on 16 vCPUs, summing to 1.9 h.", "r²SCAN+U relaxation, 2 runs (spin-polarised): 25 min (9 atoms, 896 k-points, 2 steps) and 79 min (18 atoms, 448 k-points, 6 steps) on 32 vCPUs (Intel Xeon).", "r²SCAN+U relaxation, with its SCF unconverged, 2 runs (spin-polarised): 4.7 min (9 atoms, 180 k-points) and 16 min (18 atoms, 448 k-points) on 16 vCPUs (Intel Xeon).", "r²SCAN+U relaxation, stopped by an error (9 atoms, 896 k-points, spin-polarised): 14 min on 16 vCPUs (Intel Xeon).", "r²SCAN+U single point with band energies, 6 runs (9 atoms, 896 k-points, spin-polarised): from 1.9 min (bands at 90 k-points) to 4.5 min (bands at 15 k-points) on 16 vCPUs, summing to 17 min.", "r²SCAN+U single point with density of states (9 atoms, 180 k-points, 1,440-point k-mesh for the density of states, spin-polarised): 79 s on 16 vCPUs (Intel Xeon).", "r²SCAN+U+SOC single point with density of states (9 atoms, 180 k-points, 1,440-point k-mesh for the density of states): 3.9 min on 16 vCPUs (AMD EPYC).", "r²SCAN+U+SOC single point with band energies (9 atoms, 180 k-points, bands at 21 k-points): 2.3 min on 16 vCPUs (AMD EPYC).", "Together these used 133 vCPU-hours."]}}